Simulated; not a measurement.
{"formula": "Sc2GaAl3", "space_group": "Fmmm", "property": "relaxed structure and formation energy", "method": {"name": "r²SCAN", "program": "dft", "known_error": "On alloys and other crystals with few anions or none in our tests, it missed measured formation enthalpies by 0.05 eV per atom and volumes by 1.5% on average. Its competing phases and elements may have used any of our builds. Put on one zero, their energies agreed within 0.13 meV per atom in nine of ten, but about one magnetic run in fifty ended in another state."}, "notes": ["A learned potential took the relaxation's first steps, and DFT finished it. No distortion of lower symmetry was looked for, except any that an order of spins or orbitals brings, so the crystal may be unstable against one.", "The hull is built from a list of measured and predicted phases of these elements, in the same method. Most of those were relaxed by a learned potential and then loosely by DFT, which in a few left the potential's cell as it was.", "In our tests the cohesive energies of 22 transition metals missed by 0.4 eV per atom on average, and a compound carries its elements' errors in proportion.", "The states at the Fermi level are averaged over about 0.1 eV.", "A label such as Sc1 counts that element's sites, in the structure's order.", "The formation energy is relative to hcp Sc (ferromagnetic in r²SCAN, unlike the real metal; the moments lower that metal by about 40 meV per Sc atom), α-Ga and fcc Al."], "structure": {"cell": {"a": 6.396, "b": 8.822, "c": 15.279}, "sites": [["Sc", "8f", 0.25, 0.25, 0.25], ["Sc", "8g", 0.2489, 0, 0], ["Ga", "8i", 0, 0, 0.167], ["Al", "8i", 0, 0, 0.3324], ["Al", "16m", 0, 0.2484, 0.084]], "relaxed_in": "r²SCAN", "before_relaxation": {"source": "a calculated one from the Alexandria database", "space_group": "Fmmm", "cell": {"a": 6.348, "b": 8.907, "c": 15.432}, "sites": [["Sc", "8f", 0.25, 0.25, 0.25], ["Sc", "8g", 0.2494, 0, 0], ["Ga", "8i", 0, 0, 0.1668], ["Al", "8i", 0, 0, 0.3326], ["Al", "16m", 0, 0.2489, 0.0838]]}}, "values": {"formation_energy_eV_per_atom": -0.536, "energy_above_hull_meV_per_atom": 33, "cohesive_energy_eV_per_atom": 4.15, "band_gap_eV": 0.0, "states_at_fermi_level_per_eV_per_atom": 0.35, "unenhanced_sommerfeld_coefficient_mJ_per_K2_per_mol_of_atoms": 0.82, "density_g_per_cm3": 3.71, "volume_Å3_per_atom": 17.96, "magnetic_order": "none", "dimensions_of_bonding": 3, "is_polar": false, "nearest_neighbours_Å": {"Ga–Al": 2.53, "Sc–Al": 3.0}, "neighbours": {"Sc1": "8 Al at 3.00 Å, 4 Ga at 3.00 Å and 2 Sc at 3.20 Å", "Sc2": "10 Al (4 at 3.00 and 6 at 3.02 Å), 2 Ga at 3.01 Å and 2 Sc at 3.18 and 3.21 Å", "Ga": "5 Al (3 at 2.53 and 2 at 3.20 Å) and 6 Sc (4 at 3.00 and 2 at 3.01 Å)", "Al1": "3 Ga (1 at 2.53 and 2 at 3.20 Å), 2 Al at 2.56 Å and 6 Sc (4 at 3.00 and 2 at 3.02 Å)", "Al2": "1 Ga at 2.53 Å, 4 Al (1 at 2.56, 1 at 2.57 and 2 at 3.20 Å) and 6 Sc (4 at 3.00 and 2 at 3.02 Å)"}, "lowest_mixture_of_other_formulas": [{"formula": "Sc2Ga2Al", "space_group": "P4/mbm", "share_of_atoms": 0.417, "formation_energy_eV_per_atom": -0.663, "structure_is_from": "Alexandria"}, {"formula": "ScAl3", "space_group": "Pm-3m", "share_of_atoms": 0.333, "formation_energy_eV_per_atom": -0.481, "structure_is_from": "the Materials Project"}, {"formula": "ScAl2", "space_group": "Fd-3m", "share_of_atoms": 0.25, "formation_energy_eV_per_atom": -0.53, "structure_is_from": "the Materials Project"}], "energy_above_that_mixture_meV_per_atom": 33}, "notes_on_the_results": {"notes": ["Another structure of this formula, one from Alexandria in space group Pmm2, lies 1 meV per atom above the crystal, which counts as a tie, and has nearly the same volume.", "No lower state came from starting with parallel spins."]}, "run_times": {"relaxation_and_ground_state": ["The learned potential PET-MAD, first guess at the structure, which DFT may not use (12 atoms): 15 s on 4 vCPUs (Intel Xeon).", "r²SCAN single point, 4 runs (12 atoms): from 8 s (48 k-points, spin-polarised) to 16 s (189 k-points, spin-polarised, light settings) on 4 vCPUs (AMD EPYC), summing to 50 s.", "r²SCAN single point (12 atoms, 504 k-points): 7 s on 16 vCPUs (Intel Xeon).", "r²SCAN relaxation, 2 runs (12 atoms): 10 s (189 k-points, 6 steps) and 17 s (504 k-points, 4 steps) on 16 vCPUs (AMD EPYC).", "r²SCAN single point with band energies (12 atoms, 245 k-points, bands at 183 k-points): 10 s on 16 vCPUs (AMD EPYC).", "Together these used 16 vCPU-minutes."]}}